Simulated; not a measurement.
{"formula": "Y4GeSb2Te", "space_group": "P2/m", "property": "electric field gradients and quadrupole couplings", "method": {"name": "r²SCAN+rVV10", "program": "dft", "known_error": "In our tests on 74 crystals, 83 quadrupole couplings of various elements lay typically 10% from the measured ones, and within 25% four times in five, though small ones can be far off."}, "notes": ["The gradients are for atoms at rest. Vzz is the tensor's principal value of largest size. A coupling is the size of eQVzz/h, for the isotope's tabulated quadrupole moment Q (Stone, IAEA, INDC(NDS)-0833, 2021). A site's number counts its element's sites in the structure's order.", "Spin–orbit coupling is left out, which can move the gradients at and beside Sb and Te. In our tests it moved some heavy elements' by next to nothing, and Bi's in Bi₂Se₃ by over half."], "caution": "Some of these results are doubtful; see the notes after them.", "values": {"sites": {"Y1": {"Vzz_1e21_V_per_m2": -3.32, "asymmetry": 0.07}, "Y2": {"Vzz_1e21_V_per_m2": 2.56, "asymmetry": 0.01}, "Ge": {"Vzz_1e21_V_per_m2": -0.88, "asymmetry": 0.06, "isotope": "73Ge", "quadrupole_coupling_size_MHz": 4.17, "highest_NQR_line_MHz": 0.695}, "Sb1": {"Vzz_1e21_V_per_m2": -1.65, "asymmetry": 0.99, "isotope": "121Sb", "quadrupole_coupling_size_MHz": 21.7, "highest_NQR_line_MHz": 5.75}, "Sb2": {"Vzz_1e21_V_per_m2": 2.27, "asymmetry": 0.28, "Vzz_axis": "at 77° to its shortest bond (to Y)", "isotope": "121Sb", "quadrupole_coupling_size_MHz": 29.8, "highest_NQR_line_MHz": 8.81}, "Te": {"Vzz_1e21_V_per_m2": -3.63, "asymmetry": 0.32}}}, "structure": {"cell": {"a": 7.457, "b": 4.31, "c": 7.486, "beta": 109.26}, "sites": [["Y", "2m", 0.2476, 0, 0.7653], ["Y", "2n", 0.2389, 0.5, 0.2345], ["Ge", "1a", 0, 0, 0], ["Sb", "1e", 0.5, 0.5, 0], ["Sb", "1g", 0.5, 0, 0.5], ["Te", "1f", 0, 0.5, 0.5]], "relaxed_in": "r²SCAN+rVV10", "starting_structure": "a calculated one from the Alexandria database"}, "ground_state": {"method": "r²SCAN+rVV10", "program": "dft", "energy_above_hull_meV_per_atom": 33, "magnetic_order": "none"}, "notes_on_the_results": {"notes": ["At Sb1, a coarser mesh of k-points changes the gradient by 9%.", "At Sb2, a coarser mesh of k-points changes the gradient by 8%.", "By Löwdin's projections, Sb1's p orbital along the axis of Vzz holds 1.33 electrons, and the two across it 1.33 each on average; Sb2's p orbital along the axis of Vzz holds 1.33 electrons, and the two across it 1.33 each on average. These counts move charge from anions to cations, so they compare only between sites with like neighbours, and to about 0.03 electron. In our tests an imbalance of under 0.2 electron followed the gradient poorly.", "At Y1, Y2, Ge and Te, a coarser mesh of k-points may change the gradient by up to a quarter, or by 0.04 × 10²¹ V/m² where it is small.", "Where the asymmetry is near 1, Vzz's sign and axis say little."]}, "run_times": {"this_property": ["r²SCAN+rVV10 single point with electric field gradients, 2 runs (8 atoms): 21 s (864 k-points) and 39 s (1,760 k-points) on 16 vCPUs (AMD EPYC).", "r²SCAN+rVV10 single point (8 atoms, 384 k-points): 18 s on 16 vCPUs (AMD EPYC).", "Together these used 21 vCPU-minutes."]}}